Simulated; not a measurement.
{"formula": "CaCr2P2", "space_group": "I4/mmm", "property": "magnetocrystalline anisotropy and orbital moments", "method": {"name": "r²SCAN with spin–orbit coupling, in the projected form, by second variation, summed by tetrahedra", "program": "dft", "known_error": "On 20 ferromagnetic metals in our tests, given their measured structures and orders, it had the measured easy direction for 16 and the anisotropy constant within a factor of two for 10, but another order can reverse its sign. r²SCAN has no unique form for spins that can tilt. On 60 random magnets with small cells, in the DFT code but with smearing, older PAW data and coarser k-meshes, the spin–orbit part in its multicollinear form, which we trust less, differed from the projected form's by a median of 21%, and had the other sign for 6. In the projected form, second variation came within 10% of self-consistent runs for 56 of the 58 of those that had both."}, "notes": ["In the calculated order, spins are opposed in all of the Cr–Cr pairs at 2.76 Å and in none at 3.90 Å. The real crystal's pattern can be another.", "The anisotropy is for 0 K, and includes the dipolar energy. We haven't tested the orbital moments against measurements.", "The remaining notes are on the crystal's structure and ground state.", "r²SCAN can give a metal moments that are too large, or that the real one lacks, and can choose the wrong order.", "r²SCAN's large moments on Cr made several metals' volumes over 5% too large in our tests."], "values": {"anisotropy_constant_MJ_per_m3": 0.31, "anisotropy_energy_meV_per_magnetic_atom": 0.084, "easy_axis": "c", "direction_is_clear_of_the_k_point_error": true, "orbital_moments_μB": {"spins along c": {"Cr": -0.009}, "spins along a": {"Cr": -0.013}}}, "structure": {"cell": {"a": 3.897, "c": 11.399}, "sites": [["Ca", "2a", 0, 0, 0], ["Cr", "4d", 0, 0.5, 0.25], ["P", "4e", 0, 0, 0.3692]], "relaxed_in": "r²SCAN", "starting_structure": "a calculated one, made by putting other elements into a structure from the Materials Project or the Crystallography Open Database and relaxing it with the learned potential PET-OMat"}, "ground_state": {"method": "r²SCAN", "program": "dft", "energy_above_hull_meV_per_atom": 0, "magnetic_order": "antiferromagnetic"}, "notes_on_the_results": {"notes": ["Spin–orbit coupling is added to the collinear state by second variation. In r²SCAN the spin moments within atomic spheres are Cr ±2.66 μB.", "The easy axis is c. Spins at right angles to it, along a, cost 0.084 meV per magnetic atom more, so K = 0.310 MJ/m³, to within about 0.007 from the k-points and how they are summed.", "In meV per magnetic atom, the energy along a less that along c is made of +0.042 from spin–orbit coupling in second variation with smearing, +0.000 from removing the smearing and +0.042 from the dipolar fields between the atoms (without a sample's shape). Half the change in each element's spin–orbit energy is Ca −0.001, Cr +0.031, P +0.011. That splits what two elements cause together equally between them, and would add up to the first part if second order were exact.", "Orbital moments are means over a site's atoms, projected on orthogonalised (Löwdin) atomic orbitals, in second variation, and positive where parallel to the atom's spin.", "The dipolar part is summed over the spin density of the run without spin–orbit coupling. It leaves out each atom's field on itself, taking an atom to be all the points that lie nearest to it. With touching spheres as the atoms, it would be +0.046 meV per magnetic atom, in place of +0.042.", "In its projected form, r²SCAN sees the spin density only along the direction that is being tested, so a tilt of the spins away from that direction has no exchange field.", "The finest k-mesh has 2,304 points. The directions' energies are summed on it by tetrahedra, which have no smearing but converge more slowly with the k-mesh. The density, the spin and orbital moments and the elements' shares have a Gaussian smearing of 0.1 eV. The PAW data and the cutoff, of 528 eV, are the defaults of the DFT code."]}, "run_times": {"this_property": ["r²SCAN single point (10 atoms, 288 k-points, spin-polarised): 19 s on 4 vCPUs (Intel Xeon).", "NumPy and SciPy, dipolar sum over the spin density: 6 s on 4 vCPUs (Intel Xeon).", "r²SCAN single point with force-theorem magnetic anisotropy, continued from the converged state (10 atoms, 288 k-points, 2,304-point k-mesh for the non-self-consistent bands, spin-polarised): 3.5 min on 4 vCPUs (Intel Xeon).", "Together these used 16 vCPU-minutes."]}}